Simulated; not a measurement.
{"formula": "Ca8AuBi5", "space_group": "I-4", "property": "effective masses", "method": {"name": "r²SCAN+rVV10 without spin–orbit coupling or phonons, as the bare bands' conductivity masses, averaged over each edge's carriers at 300 K", "program": "The DFT code and BoltzTraP2 26.3.1", "known_error": "In our tests on two lead chalcogenides, of whose gaps spin–orbit coupling takes much, masses without it were about four times the measured ones or more."}, "notes": ["A carrier's mass is the harmonic mean over directions.", "The distance to the next band is the least at one k-point, among the states within 0.1 eV of the edge.", "Spin–orbit coupling splits a degenerate valence top, and can make the holes' density-of-states mass lighter.", "Coordinates of k are in the reciprocal axes of the conventional cell.", "The remaining notes are on the crystal's structure and ground state.", "The ground state's two gaps alone don't show whether spin–orbit coupling has inverted the bands.", "Without spin–orbit coupling, the gap in r²SCAN+rVV10 of a compound of Pb, Bi or Po can be far wider than the real one, as it is in PbTe and Bi₂Te₃.", "With spin–orbit coupling a gap in r²SCAN+rVV10 is usually too narrow, unless the bands are inverted, so it needn't be nearer the real one than the gap without."], "caution": "Some of these results are doubtful; see the notes after them.", "values": {"electron_mass_mₑ": 1.3, "electron_masses_by_direction_mₑ": {"in the ab plane": 1.2, "along c": 1.7}, "electron_density_of_states_mass_mₑ": 5.3, "effective_density_of_conduction_states_at_300_K_per_cm3": 3e+20, "conduction_bottom_at": "near k = (0.58, 0.02, 0.23)", "distance_to_the_next_conduction_band_eV": 0.16, "hole_mass_mₑ": 0.78, "hole_masses_by_direction_mₑ": {"in the ab plane": 0.73, "along c": 0.9}, "hole_density_of_states_mass_mₑ": 1.8, "effective_density_of_valence_states_at_300_K_per_cm3": 6.1e+19, "valence_top_at": "Γ", "distance_to_the_next_valence_band_eV": 0.0}, "structure": {"cell": {"a": 9.529, "c": 9.548}, "sites": [["Ca", "8g", 0.0712, 0.3265, 0.9535], ["Ca", "8g", 0.0772, 0.1805, 0.3128], ["Au", "2a", 0, 0, 0], ["Bi", "2c", 0, 0.5, 0.25], ["Bi", "8g", 0.1309, 0.2507, 0.633]], "relaxed_in": "r²SCAN+rVV10", "starting_structure": "a calculated one from the Alexandria database"}, "ground_state": {"method": "r²SCAN+rVV10", "program": "dft", "energy_above_hull_meV_per_atom": 32, "magnetic_order": "none"}, "notes_on_the_results": {"notes": ["Spin–orbit coupling, which is left out, takes much of HSE06's gap, so the real masses may be far from these, and even several times lighter.", "Two bands meet at the valence top, to within 5 meV.", "Spin–orbit coupling may invert these bands, which would make these masses false."]}, "run_times": {"this_property": ["r²SCAN+rVV10 single point with band energies, 6 runs (14 atoms, 4×4×4 k-mesh): from 16 s (bands at 20 k-points) to 2.0 min (bands at 320 k-points) on 16 vCPUs, summing to 6.2 min.", "r²SCAN+rVV10 single point with band energies (14 atoms, 4×4×4 k-mesh, bands at 1 k-point): 24 s on 4 vCPUs (Intel Xeon).", "BoltzTraP2, band interpolation and Boltzmann transport (14 atoms, 6 bands, 651 irreducible k-points): 12 s on 4 vCPUs (AMD EPYC).", "Together these used 1.7 vCPU-hours."]}}